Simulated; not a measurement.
{"formula": "HfV6P4", "space_group": "P-6m2", "property": "electric field gradients and quadrupole couplings", "method": {"name": "r²SCAN", "program": "dft", "known_error": "In our tests on 74 crystals, none a known magnet or with a U, 83 quadrupole couplings lay typically 10% from the measured ones, but small ones can be far off, and in four salts with nearly degenerate d orbitals Fe's Mössbauer splittings were mostly 1.6 to 3 times too large."}, "notes": ["The gradients are for atoms at rest. Vzz is the tensor's principal value of largest size. A coupling is the size of eQVzz/h, for the isotope's tabulated quadrupole moment Q (Stone, IAEA, INDC(NDS)-0833, 2021). A site's number counts its element's sites in the structure's order.", "Spin–orbit coupling is left out, which can move the gradients at and beside Hf. In our tests it moved some heavy elements' by next to nothing, and Bi's in Bi₂Se₃ by over half.", "The gradients are those of the magnetic state, whose order, uneven filling of the orbitals or slight distortion can give a site a gradient or an asymmetry that the structure's symmetry forbids. Where it makes a site's atoms differ, the largest is given. An NQR line leaves out the hyperfine field of that order, which would split it.", "The remaining notes are on the crystal's structure and ground state.", "r²SCAN can give a metal moments that are too large, or that the real one lacks, and can choose the wrong order."], "caution": "Some of these results are doubtful; see the notes after them.", "structure": {"cell": {"a": 7.248, "c": 3.271}, "sites": [["Hf", "1a", 0, 0, 0], ["V", "3j", 0.5323, 0.4677, 0], ["V", "3k", 0.2015, 0.7985, 0.5], ["P", "1c", "1/3", "2/3", 0], ["P", "3k", 0.8202, 0.1798, 0.5]], "relaxed_in": "r²SCAN", "starting_structure": "a calculated one, made by putting other elements into a structure from the Materials Project or the Crystallography Open Database and relaxing it with the learned potential PET-OMat"}, "values": {"sites": {"Hf": {"Vzz_1e21_V_per_m2": -3.87, "asymmetry": 0.0, "isotope": "177Hf", "quadrupole_coupling_size_MHz": 315, "highest_NQR_line_MHz": 67.5}, "V1": {"Vzz_1e21_V_per_m2": -4.5, "asymmetry": 0.35, "Vzz_axis": "at right angles to c (towards a neighbouring P)", "isotope": "51V", "quadrupole_coupling_size_MHz": 5.65, "highest_NQR_line_MHz": 1.2}, "V2": {"Vzz_1e21_V_per_m2": 2.38, "asymmetry": 0.22, "Vzz_axis": "along c", "isotope": "51V", "quadrupole_coupling_size_MHz": 3.0, "highest_NQR_line_MHz": 0.639}, "P1": {"Vzz_1e21_V_per_m2": -1.53, "asymmetry": 0.0}, "P2": {"Vzz_1e21_V_per_m2": -1.94, "asymmetry": 0.71}}}, "ground_state": {"method": "r²SCAN", "program": "dft", "energy_above_hull_meV_per_atom": 59, "magnetic_order": "ferrimagnetic"}, "notes_on_the_results": {"notes": ["By Löwdin's projections, V1's d orbitals hold 4.06 electrons, and dxy + dx²−y² − (dxz + dyz)/2 − dz² is −0.23, with z along the axis of Vzz; V2's d orbitals hold 4.14 electrons, and dxy + dx²−y² − (dxz + dyz)/2 − dz² is +0.06, with z along the axis of Vzz. These counts move charge from anions to cations, so they compare only between sites with like neighbours, and to about 0.03 electron. A positive imbalance makes Vzz more positive, but uneven p orbitals, which aren't counted, often outweigh it.", "At Hf, P1 and P2, a coarser mesh of k-points may change the gradient by up to a quarter, or by 0.04 × 10²¹ V/m² where it is small."]}, "run_times": {"this_property": ["r²SCAN single point with electric field gradients, 2 runs (11 atoms, spin-polarised): 31 s (735 k-points) and 66 s (1,539 k-points) on 16 vCPUs (AMD EPYC).", "r²SCAN single point (11 atoms, 735 k-points, spin-polarised): 40 s on 16 vCPUs (AMD EPYC).", "Together these used 37 vCPU-minutes."]}}